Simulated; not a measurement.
{"formula": "Y5Ir2In4", "space_group": "Pbam", "property": "orbital make-up of the electronic states", "method": {"name": "r²SCAN, with Löwdin's projections of the states", "program": "our DFT code", "known_error": "In our tests on 61 crystals, our DFT code and VASP agreed within 0.05 eV on a centre and 1 point on a share nine times in ten, but another choice of orbitals often changes a share by 10 to 60% of itself, and typically moves a centre by 0.1 eV, or by 0.3 for an early metal's d and 0.7 for a metal's p."}, "notes": ["Our DFT code projects the states on free atoms' orbitals, made orthogonal by Löwdin's method, and our own script averages over energy, so counts and shares are approximate.", "A shell's centre is the mean energy of the middle 80% of its filled states, over all its element's atoms, and its marks are the means around their 10% and 90% points. Its count includes its share of the bonds, so a formally empty shell has one too.", "Energies are from the Fermi level, and states are counted down to −12 eV, or −17 for Y 4d, In 5s and In 5p. A shell may have gaps between its marks, so its centre is a mean and needn't be a level. Weight in a distant band can pull a mark far out, and the centre too.", "Densities of states are of both spins, and are converged to about 5%, except beside narrow peaks and in dips. Those at the Fermi level are averaged over about 0.1 eV, so beside a steep edge they take in its tail.", "The rest of the states lies in shells that aren't named, such as most elements' outer s, or in no orbital, as between the atoms. Most metals' empty p shells aren't projected on, so their neighbours' counts and shares take in part of that weight.", "The d shell of Y is wide enough to take in part of the neighbours' states, so its weight in the filled states and at the Fermi level can be too high.", "These states are calculated without spin–orbit coupling, which would split In 5p and Ir 5d."], "values": {"filled_shells": {"Y 4d": {"electrons_per_atom": 2.1, "centre_eV": -2.2, "lower_mark_eV": -5.2, "upper_mark_eV": -0.4}, "Ir 5d": {"electrons_per_atom": 8.1, "centre_eV": -2.42, "lower_mark_eV": -3.3, "upper_mark_eV": -1.2}, "In 5s": {"electrons_per_atom": 1.2, "centre_eV": -5.79, "lower_mark_eV": -7.3, "upper_mark_eV": -2.6}, "In 5p": {"electrons_per_atom": 2.2, "centre_eV": -2.18, "lower_mark_eV": -5.1, "upper_mark_eV": -0.5}}, "states_at_the_fermi_level_per_eV_per_atom": 0.53, "mean_states_per_eV_per_atom_in_ranges_from_the_fermi_level": {"−1.5 to 0 eV": 0.66, "−0.3 to 0 eV": 0.5, "0 to 0.3 eV": 0.52, "0 to 1.5 eV": 0.5}, "shares_at_the_fermi_level_percent": {"Y 4d": 49, "In 5p": 29, "Ir 5d": 11, "In 5s": 2, "the rest": 8}, "states_at_the_fermi_level_per_eV_per_atom_of_its_element": {"Y 4d": 0.57, "Ir 5d": 0.31, "In 5s": 0.034, "In 5p": 0.43}}, "structure": {"cell": {"a": 8.046, "b": 18.148, "c": 3.638}, "sites": [["Y", "2a", 0, 0, 0], ["Y", "4g", 0.1132, 0.4117, 0], ["Y", "4g", 0.2398, 0.2219, 0], ["Ir", "4h", 0.0129, 0.3041, 0.5], ["In", "4h", 0.0728, 0.8505, 0.5], ["In", "4h", 0.2093, 0.5687, 0.5]], "relaxed_in": "r²SCAN", "starting_structure": "a calculated one from the Materials Cloud three-dimensional crystals database, as copied in the data set Massive Atomic Diversity"}, "ground_state": {"method": "r²SCAN", "program": "our DFT code", "energy_above_hull_meV_per_atom": 0, "magnetic_order": "none"}, "notes_on_the_results": {"notes": ["Within 1.5 eV of the Fermi level the density of states, per eV and atom and averaged over about 0.1 eV, is highest (0.83) at −0.65 eV. Within 1.5 eV of the Fermi level it is lowest (0.42) at +1.10 eV."]}, "run_times": {"this_property": ["Our DFT code, r²SCAN single point with density of states (22 atoms, 150 k-points, 576-point k-mesh for the density of states): 71 s on 16 vCPUs (AMD EPYC)."]}}